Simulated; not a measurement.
{"formula": "CaPtZn", "space_group": "P6_3/mmc", "property": "relaxed structure and formation energy", "method": {"name": "r²SCAN", "program": "our DFT code", "known_error": "On alloys and other crystals with few anions or none in our tests, it missed measured formation enthalpies by 0.05 eV per atom and volumes by 1.5% on average. Its competing phases and elements may have used any of our builds. Put on one zero, their energies agreed within 0.13 meV per atom in nine of ten, but about one magnetic run in fifty ended in another state."}, "notes": ["A learned potential took the relaxation's first steps, and DFT finished it. No distortion of lower symmetry was looked for, except any that an order of spins or orbitals brings, so the crystal may be unstable against one.", "The values with spin–orbit coupling rest on a further run, with no atom moved. All the others leave it out. In our tests on six compounds, our DFT code and VASP differed by 0.01 eV per atom on average in the coupling's effect on the formation energy.", "The hull is built from a list of measured and predicted phases of these elements, in the same method. Most of those were relaxed by a learned potential and then loosely by DFT, which in a few left the potential's cell as it was.", "In our tests the cohesive energies of 22 transition metals missed by 0.4 eV per atom on average, and a compound carries its elements' errors in proportion.", "The states at the Fermi level are averaged over about 0.1 eV.", "The formation energy is relative to fcc Ca, fcc Pt and hcp Zn."], "values": {"formation_energy_eV_per_atom": -0.801, "energy_above_hull_meV_per_atom": 61, "cohesive_energy_eV_per_atom": 3.88, "band_gap_eV": 0.0, "states_at_fermi_level_per_eV_per_atom": 0.36, "unenhanced_sommerfeld_coefficient_mJ_per_K2_per_mol_of_atoms": 0.85, "density_g_per_cm3": 8.02, "volume_Å3_per_atom": 20.73, "magnetic_order": "none", "formation_energy_with_spin_orbit_eV_per_atom": -0.766, "band_gap_with_spin_orbit_eV": 0.0, "states_at_fermi_level_with_spin_orbit_per_eV_per_atom": 0.38, "dimensions_of_bonding": 3, "is_polar": false, "nearest_neighbours_Å": {"Pt–Zn": 2.5, "Ca–Pt": 3.15}, "neighbours": {"Ca": "6 Pt at 3.15 Å and 6 Zn at 3.15 Å", "Pt": "3 Zn at 2.50 Å and 6 Ca at 3.15 Å", "Zn": "3 Pt at 2.50 Å and 6 Ca at 3.15 Å"}, "shortest_distances_of_other_pairs_Å": {"Ca–Ca": 3.83}, "lowest_mixture_of_other_formulas": [{"formula": "Ca2Pt2Zn", "space_group": "Immm", "share_of_atoms": 0.556, "formation_energy_eV_per_atom": -0.952, "structure_is_by_analogy": true}, {"formula": "CaPtZn2", "space_group": "Pnma", "share_of_atoms": 0.444, "formation_energy_eV_per_atom": -0.679, "structure_is_from": "OQMD"}], "energy_above_that_mixture_meV_per_atom": 30}, "structure": {"cell": {"a": 4.333, "c": 7.65}, "sites": [["Ca", "2a", 0, 0, 0], ["Pt", "2c", "1/3", "2/3", 0.25], ["Zn", "2d", "1/3", "2/3", 0.75]], "relaxed_in": "r²SCAN", "before_relaxation": {"source": "a calculated one from the Open Quantum Materials Database", "space_group": "P6_3/mmc", "cell": {"a": 4.384, "c": 7.608}, "sites": [["Ca", "2a", 0, 0, 0], ["Pt", "2c", "1/3", "2/3", 0.25], ["Zn", "2d", "1/3", "2/3", 0.75]]}}, "notes_on_the_results": {"notes": ["The crystal lies 61 meV per atom above another structure of this formula, one built by analogy with a form of CaPdZn, in space group Pnma. That structure has a formation energy of −0.862 eV per atom and 19.6 Å³ per atom, and is listed with 12 atoms in its primitive cell. On its own mesh of k-points, that structure's gap is zero in r²SCAN.", "No lower state came from starting with parallel spins."]}, "run_times": {"relaxation_and_ground_state": ["The learned potential PET-MAD, first guess at the structure, which DFT may not use (6 atoms): 12 s on 4 vCPUs (Intel Xeon).", "Our DFT code, r²SCAN single point, 5 runs (6 atoms): from 6 s (320 k-points, light settings) to 16 s (1,008 k-points) on 4 vCPUs (Intel Xeon), summing to 53 s.", "Our DFT code, r²SCAN relaxation (6 atoms, 405 k-points, 5 steps): 17 s on 4 vCPUs (Intel Xeon).", "Our DFT code, r²SCAN single point with band energies (6 atoms, 405 k-points, bands at 155 k-points): 17 s on 4 vCPUs (Intel Xeon).", "Our DFT code, r²SCAN single point with density of states (6 atoms, 196 k-points, 1,568-point k-mesh for the density of states): 29 s on 4 vCPUs (Intel Xeon).", "Our DFT code, r²SCAN+SOC single point with density of states (6 atoms, 196 k-points, 1,568-point k-mesh for the density of states): 14 s on 16 vCPUs (Intel Xeon).", "Together these used 12 vCPU-minutes."]}}